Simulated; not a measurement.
{"series": "A radical breaks one of a surface atom's bonds (the etchant: Cl; the surface: Ge(100)-(2×1), with one Cl on each dimer atom; the site: 1; the atom's end groups: Cl; the atom's bonds to the solid: 3; the atom that the radical attacks: the reacting one; the kind of bond: one to the solid)", "what_changes": "the bond", "about": "These values are gathered from the members' own records, and the series may have further members that aren't given here. A pair of members is compared in the methods that have both. The methods disagree on it if two put it in opposite orders, each by more than any stated margin, and it's otherwise too close to tell if one is within that margin. Signs are counted likewise. A percentage is null where the mean size is within the margin. Agreement between methods doesn't show that they're right.", "quantities": [{"quantity": "the reaction energy, in eV", "methods_and_checks": [{"for": ["to *Ge (a back bond)"], "about": "Plane-wave PAW DFT on slabs in the DFT code, with no zero-point terms. A learned potential proposed the structures, r²SCAN+rVV10 converged them, and any other method is a single point on those. For five abstractions of H from silanes and germane by H or Br atoms in the gas, whose measured activation energies are 0.03 to 0.22 eV, r²SCAN+rVV10 and HSE06-D3(BJ) gave no barrier, and CCSD(T) on r²SCAN+rVV10's paths was 67% too low, so all missed our mark. The highest step of one atom's removal didn't predict the measured activation energies of eight whole etches of Si and SiO₂, and missed our mark. Three of those, all by halogens or their atoms, had a stage for which no path to a stable product was found, and the other five were off by 0.8 eV on average (about 80%). RPBE has no dispersion term, so can put a state that dispersion binds, as it does a large adsorbed molecule, far too high. The methods' agreement is therefore also counted without it."}, {"for": ["to *GeCl (a dimer bond)"], "about": "Plane-wave PAW DFT on slabs in the DFT code, with no zero-point terms. A learned potential proposed the structures, r²SCAN+rVV10 converged them, and any other method is a single point on those. For five abstractions of H from silanes and germane by H or Br atoms in the gas, whose measured activation energies are 0.03 to 0.22 eV, r²SCAN+rVV10 and HSE06-D3(BJ) gave no barrier, and CCSD(T) on r²SCAN+rVV10's paths was 67% too low, so all missed our mark. The highest step of one atom's removal didn't predict the measured activation energies of eight whole etches of Si and SiO₂, and missed our mark. Three of those, all by halogens or their atoms, had a stage for which no path to a stable product was found, and the other five were off by 0.8 eV on average (about 80%). RPBE has no dispersion term, so can put a state that dispersion binds, as it does a large adsorbed molecule, far too high. The methods' agreement is therefore also counted without it. A value “on a cluster” is a hybrid's on the slab, corrected to the named method on a cluster that is cut from it, and so isn't independent of that hybrid's."}], "members": [{"member": "to *Ge (a back bond)", "note": "Its own record lists a doubt. One of its states has partly filled levels, and so no true spin state. It's to the lowest product found.", "r²SCAN+rVV10": -1.49, "HSE06-D3(BJ)": -1.37, "rev-vdW-DF2": -1.62, "RPBE": -0.89}, {"member": "to *GeCl (a dimer bond)", "note": "Its own record lists a doubt.", "r²SCAN+rVV10": -1.74, "HSE06-D3(BJ)": -1.67, "rev-vdW-DF2": -1.75, "RPBE": -0.96, "ωB97M-V on a cluster": -1.7}], "agreement": {"margin": 0.03, "all methods but RPBE and ωB97M-V on a cluster": {"on_each_member's_sign": {"agree": 2, "disagree": 0}, "on_each_pair's_order": {"agree": 1, "disagree": 0}}, "all methods": {"on_each_member's_sign": {"agree": 2, "disagree": 0}, "on_each_pair's_order": {"agree": 1, "disagree": 0}}, "HSE06-D3(BJ) against r²SCAN+rVV10": {"on_each_member's_sign": {"agree": 2, "disagree": 0}, "on_each_pair's_order": {"agree": 1, "disagree": 0}, "mean_difference": 0.095, "mean_absolute_difference_as_percent_of_the_mean_size": 5.9, "mean_absolute_difference_in_changes_between_members_as_percent_of_their_mean_size": 20.0}, "rev-vdW-DF2 against r²SCAN+rVV10": {"on_each_member's_sign": {"agree": 2, "disagree": 0}, "on_each_pair's_order": {"agree": 1, "disagree": 0}, "mean_difference": -0.07, "mean_absolute_difference_as_percent_of_the_mean_size": 4.3, "mean_absolute_difference_in_changes_between_members_as_percent_of_their_mean_size": 48.0}, "RPBE against r²SCAN+rVV10": {"on_each_member's_sign": {"agree": 2, "disagree": 0}, "on_each_pair's_order": {"agree": 1, "disagree": 0}, "mean_difference": 0.69, "mean_absolute_difference_as_percent_of_the_mean_size": 42.7, "mean_absolute_difference_in_changes_between_members_as_percent_of_their_mean_size": 72.0}}}]}